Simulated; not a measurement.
{"formula": "BaSi2S5", "space_group": "Fd-3m", "property": "refractive index and optical absorption", "method": {"name": "r²SCAN+rVV10 by independent particles, moved to HSE06's gap, without excitons, local fields, phonons or spin–orbit coupling", "program": "dft", "known_error": "In our tests on 54 crystals with direct gaps over 1.2 eV, it missed the refractive index measured below the gap by 3% on average, while Abbe numbers were about a quarter too high, and absorption near the edge was often only half the measured."}, "notes": ["The onsets share the error of HSE06's gap. In our tests on 150 semiconductors to which it gave 1 to 4 eV, HSE06 missed the measured gap by 0.3 eV on average, and was up to about 1 eV too narrow in ionic ones.", "The remaining notes are on the crystal's structure and ground state.", "The gap in r²SCAN+rVV10 is typically 20 to 30% too narrow, by our tests."], "values": {"refractive_index_at_long_wavelengths": 2.15, "electronic_permittivity": 4.64, "refractive_index_at_589_nm": 2.23, "abbe_number": 23, "onset_of_direct_absorption_at_1_per_μm_eV": 4.38, "onset_above_band_gap_eV": 0.69, "onset_of_direct_absorption_at_10_per_μm_eV": 4.83, "direct_absorption_at_589_nm_per_μm": 0, "efficiency_of_an_ideal_solar_cell_0.5_μm_thick_by_direct_absorption_percent": 0.0}, "structure": {"origin_choice": 2, "cell": {"a": 14.706}, "sites": [["Ba", "16c", 0, 0, 0], ["Si", "32e", 0.2928, 0.2928, 0.2928], ["S", "32e", 0.2117, 0.2117, 0.2117], ["S", "48f", 0.4548, 0.125, 0.125]], "relaxed_in": "r²SCAN+rVV10", "starting_structure": "a guess, made by putting other elements into another crystal's structure, and relaxing or resizing it with learned potentials"}, "ground_state": {"method": "r²SCAN+rVV10", "program": "dft", "energy_above_hull_meV_per_atom": 0, "magnetic_order": "none"}, "notes_on_the_results": {"notes": ["Every transition is moved up by 0.68 eV, which makes the least direct gap 3.76 eV, as in HSE06. The band gap in HSE06 is 3.69 eV, and without phonons nothing is absorbed between the two.", "The transition across r²SCAN+rVV10's least direct gap, at Γ, is forbidden or nearly so: its Kane energy 2|p|²/m is under 0.01 eV. The first transition at that point whose mean Kane energy is 1 eV or more lies 1.33 eV higher.", "Direct absorption that is under 1 per μm, but can still matter in a thick piece, begins at the least direct gap of 3.76 eV.", "Up to 11 eV, the mean ε₂, smoothed, has peaks of 8.6 at 6.3 eV and 8.6 at 7.7 eV."]}, "run_times": {"this_property": ["HSE06 single point with band energies (32 atoms, 2×2×2 k-mesh, bands at 1 k-point): 19 s on 16 vCPUs (AMD EPYC).", "r²SCAN+rVV10 single point with independent-particle optics (32 atoms, 3×3×3 k-mesh, 165 empty bands): 2.7 min on 16 vCPUs (AMD EPYC).", "r²SCAN+rVV10 single point with independent-particle optics (32 atoms, 3×3×3 k-mesh, 1 k-point for the optics, 84 empty bands): 54 s on 4 vCPUs (AMD EPYC).", "Together these used 52 vCPU-minutes."]}}